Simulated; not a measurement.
{"formula": "SrCaSe2", "space_group": "P4/nmm", "property": "spin–orbit splittings at the band edges", "method": {"name": "r²SCAN with spin–orbit coupling", "program": "dft", "known_error": "In our tests on 11 semiconductors with no atom heavier than tellurium, r²SCAN's split-off energies were typically 5% under the measured ones (in Carrier and Wei, arXiv:cond-mat/0403409), while its gaps are usually too narrow, and its spin splittings have had only one test against measurement (Sakano et al., arXiv:1205.3005)."}, "notes": ["The bands, and so the gap, were made self-consistent with spin–orbit coupling, with no atom moved.", "The crystal has an inversion, which with time reversal keeps every level twofold, so no band's spins are split.", "The remaining notes are on the crystal's structure and ground state.", "The gap in r²SCAN+rVV10 is typically 20 to 30% too narrow, by our tests."], "caution": "The crystal's structure or ground state is in some doubt; see the notes after the results.", "structure": {"origin_choice": 2, "cell": {"a": 4.31, "c": 12.135}, "sites": [["Sr", "2c", 0.25, 0.25, 0.1284], ["Ca", "2c", 0.25, 0.25, 0.6216], ["Se", "2c", 0.25, 0.25, 0.3809], ["Se", "2c", 0.25, 0.25, 0.8688]], "relaxed_in": "r²SCAN+rVV10", "starting_structure": "a calculated one from the Open Quantum Materials Database"}, "values": {"r²SCAN_gap_without_the_coupling_eV": 2.55, "r²SCAN_gap_with_the_coupling_eV": 2.42, "valence_top_at": "Γ", "conduction_bottom_at": "Γ", "valence_split_off_energy_eV": 0.4, "valence_spin_splitting_meV": 0, "valence_spin_splitting_coefficient_α_eV_Å": 0, "conduction_spin_splitting_meV": 0, "conduction_spin_splitting_coefficient_α_eV_Å": 0}, "ground_state": {"method": "r²SCAN+rVV10", "program": "dft", "energy_above_hull_meV_per_atom": 20, "magnetic_order": "none"}, "notes_on_the_results": {"notes": ["Without the coupling, the valence edge at Γ has three levels within 17 meV. With it, the second pair of levels there lies 11 meV lower than the first, and the third 405 meV lower. That fits one threefold level which the crystal field has split, with a split-off energy of 399 meV, though the levels' orbitals weren't examined.", "Without the coupling, the conduction edge isn't a threefold level that lies clear of the other bands, so it gets no split-off energy.", "The remaining notes are on the crystal's structure and ground state.", "Another structure of this formula, one from Alexandria in space group R-3m, lies 10 meV per atom below the crystal."]}, "run_times": {"this_property": ["r²SCAN single point, 2 runs (8 atoms): 6 s (50 k-points) and 8 s (243 k-points) on 4 vCPUs (AMD EPYC).", "r²SCAN single point with band energies, 3 runs (8 atoms, 50 k-points): from 6 s (bands at 5 k-points) to 13 s (bands at 40 k-points) on 4 vCPUs (AMD EPYC), summing to 27 s.", "r²SCAN+SOC single point with band energies (8 atoms, 50 k-points, with a search for the band edges over many further k-points): 9 s on 16 vCPUs (AMD EPYC).", "Together these used 5.1 vCPU-minutes."]}}